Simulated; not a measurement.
{"formula": "SbOF3", "space_group": "Immm", "property": "one free layer's structure and bands, and the energy to peel it off the crystal", "method": {"name": "r²SCAN+rVV10, with HSE06 for the gap that is marked so", "program": "dft", "known_error": "In our tests its exfoliation energies lay within the wide scatter of measurements for three crystals and 35% under the one measurement for a fourth, the gaps of 11 monolayers were on average a fifth narrower than tunnelling spectra give on a substrate (which itself narrows them), and the ionisation energies of three dichalcogenides were within 0.15 eV of the usual values on a substrate, so that with the narrow gaps their affinities came out 0.4 to 0.6 eV too large, while wide-gap BN's ionisation energy was 1.5 eV too small. Those tests were all without HSE06."}, "notes": ["The layer's other figures leave out spin–orbit coupling.", "The shortest contact between the crystal's layers is F–F.", "The layer was relaxed with about 14 Å of vacuum between its images, keeping its symmetry, and wasn't tested for distortions or unstable vibrations. Its cell is converged to about 0.3% by its stress, with any steps made between relaxations in fixed cells.", "The space group and the ground state are the bulk crystal's, as are the sizes of the errors in the later notes, though their warnings about the method hold for the layer too.", "The remaining notes are on the crystal's structure and ground state.", "The gap of a halide in r²SCAN+rVV10 is typically 25 to 35% too narrow, by our tests."], "caution": "Some of these results are doubtful; see the notes after them.", "structure": {"free_layer": {"layer_group_in_its_standard_setting": "pmmm", "cell": {"a": 3.758, "b": 4.066, "gamma": 90.0}, "columns": ["element", "x", "y", "height_Å"], "atoms": [["Sb", 0.0, 0.0, 0.0], ["O", 0.5, 0.0, 0.0], ["F", 0.0, 0.0, -1.858], ["F", 0.0, 0.5, 0.0], ["F", 0.0, 0.0, 1.858]], "relaxed_in": "r²SCAN+rVV10"}, "bulk_crystal": {"cell": {"a": 3.748, "b": 4.066, "c": 8.143}, "sites": [["Sb", "2a", 0, 0, 0], ["O", "2b", 0, 0.5, 0.5], ["F", "2d", 0.5, 0, 0.5], ["F", "4i", 0, 0, 0.2293]], "relaxed_in": "r²SCAN+rVV10", "starting_structure": "a calculated one from the Materials Project"}}, "values": {"exfoliation_energy_meV_per_Å2": 25.8, "exfoliation_energy_meV_per_atom": 79, "layer_band_gap_eV": 2.96, "layer_gap_is_direct": false, "layer_least_direct_gap_eV": 3.78, "layer_valence_top_at": "S", "layer_conduction_bottom_at": "Γ", "layer_band_gap_hse06_eV": 4.18, "layer_band_gap_with_spin_orbit_eV": 2.97, "layer_ionisation_energy_eV": 9.72, "layer_electron_affinity_eV": 6.76, "layer_magnetic_order": "none", "layer_thickness_between_outermost_nuclei_Å": 3.72, "layer_strain_when_freed_percent": {"least": 0.0, "greatest": 0.3}, "layer_spacing_in_the_crystal_Å": 4.07, "shortest_contact_between_layers_Å": 2.79}, "ground_state": {"method": "r²SCAN+rVV10", "program": "dft", "energy_above_hull_meV_per_atom": 37, "magnetic_order": "none"}, "notes_on_the_results": {"notes": ["Where the edges lie is less sure than the gap, since other valleys may come close.", "In HSE06, by the DFT code, at the same positions and without spin–orbit coupling, the layer's gap is 4.18 eV, indirect by 0.78 eV. The crystal's gap in HSE06 is 3.76 eV.", "In the DFT code's r²SCAN+rVV10, the layer's gap is 2.97 eV with spin–orbit coupling and 2.96 eV without.", "The remaining notes are on the crystal's structure and ground state.", "Another structure of this formula, one built by analogy with a form of IOF₃, in space group P2_12_12_1, whose strongest bonds, judged by their lengths, form a three-dimensional network, lies 31 meV per atom below the crystal."]}, "run_times": {"this_property": ["r²SCAN+rVV10 single point, 6 runs (5 atoms): from 10 s (24 k-points, cell with vacuum) to 12 s (36 k-points, cell with vacuum) on 4 vCPUs (Intel Xeon), summing to 66 s.", "r²SCAN+rVV10 relaxation in a fixed cell, 4 runs (5 atoms, 36 k-points, cell with vacuum): from 12 s (2 steps) to 13 s (3 steps) on 4 vCPUs (Intel Xeon), summing to 50 s.", "r²SCAN+rVV10 single point with band energies, 4 runs (5 atoms, cell with vacuum): from 10 s (32 k-points, bands at 61 k-points) to 17 s (36 k-points, bands at 61 k-points) on 4 vCPUs (Intel Xeon), summing to 54 s.", "HSE06 single point with band energies, 2 runs (5 atoms): 6 s (128 k-points, bands at 1 k-point) and 9 s (36 k-points, bands at 2 k-points) on 16 vCPUs.", "r²SCAN+rVV10+SOC single point with band energies (5 atoms, 24 k-points, bands at 13 k-points, cell with vacuum): 11 s on 16 vCPUs (Intel Xeon).", "Together these used 18 vCPU-minutes."]}}